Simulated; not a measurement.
{"formula": "Ti2AlC", "space_group": "P6_3/mmc", "property": "core-level binding energy in X-ray photoemission", "of": {"line": "Al 2p3/2"}, "method": {"name": "HSE06 without the valence electrons' spin–orbit coupling, with a core electron lifted to the Fermi level on one atom in a supercell of 72 atoms, and the valence electrons relaxed (ΔSCF)", "program": "dft", "known_error": "In our tests without moments, this calculation in HSE06 missed 25 measured lines of B to Ti by 0.45 eV on average, mostly on the low side."}, "notes": ["The energies are the calculation's own, with no measured line to set their scale. In the supercell, the DFT code's search for a lower state of the electrons was off. Satellites, vibrations and surfaces are left out."], "structure": {"cell": {"a": 3.055, "c": 13.717}, "sites": [["Ti", "4f", "1/3", "2/3", 0.5834], ["Al", "2c", "1/3", "2/3", 0.25], ["C", "2a", 0, 0, 0]], "relaxed_in": "r²SCAN", "starting_structure": "a calculated one from the Materials Project"}, "values": {"binding_energy_from_the_fermi_level_eV": 72.08, "counted_from": "the Fermi level"}, "ground_state": {"method": "r²SCAN", "program": "dft", "energy_above_hull_meV_per_atom": 0, "magnetic_order": "none"}, "notes_on_the_results": {"notes": ["The same calculation in plain r²SCAN gives 73.57 eV. Part of that difference is the core's own, and alike in all of the element's crystals."]}, "run_times": {"this_property": ["HSE06 single point (8 atoms, 432 k-points): 61 s on 16 vCPUs (AMD EPYC).", "HSE06 ΔSCF core-level binding energy from a ground state and a spin-polarised core-hole run (72 atoms, 48 k-points): 41 min on 32 vCPUs (Intel Xeon).", "r²SCAN single point (8 atoms, 432 k-points): 14 s on 4 vCPUs (Intel Xeon).", "r²SCAN ΔSCF core-level binding energy from a ground state and a spin-polarised core-hole run (72 atoms, 48 k-points): 2.4 min on 16 vCPUs (AMD EPYC).", "Together these used 23 vCPU-hours."]}}